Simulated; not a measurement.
{"formula": "CrN", "space_group": "P6_3/mmc", "property": "orbital make-up of the electronic states", "method": {"name": "r²SCAN, with Löwdin's projections of the states", "program": "our DFT code", "known_error": "In our tests on 61 crystals, our DFT code and VASP agreed within 0.05 eV on a centre and 1 point on a share nine times in ten, but another choice of orbitals often changes a share by 10 to 60% of itself, and typically moves a centre by 0.1 eV, or by 0.3 for an early metal's d and 0.7 for a metal's p."}, "notes": ["Our DFT code projects the states on free atoms' orbitals, made orthogonal by Löwdin's method, and our own script averages over energy, so counts and shares are approximate.", "A shell's centre is the mean energy of the middle 80% of its filled states, over all its element's atoms, and its marks are the means around their 10% and 90% points. Its count includes its share of the bonds, so a formally empty shell has one too.", "What a shell has below the lowest energy that is counted, as in the 2s bands of N, O and F, is left out, so its count can be short.", "Energies are from the Fermi level, and states are counted down to −12 eV. A shell may have gaps between its marks, so its centre is a mean and needn't be a level. Weight in a distant band can pull a mark far out, and the centre too.", "Densities of states are of both spins, and are converged to about 5%, except beside narrow peaks and in dips. Those at the Fermi level are averaged over about 0.1 eV, so beside a steep edge they take in its tail.", "The rest of the states lies in shells that aren't named, such as most elements' outer s, or in no orbital, as between the atoms. Most metals' empty p shells aren't projected on, so their neighbours' counts and shares take in part of that weight.", "The remaining notes are on the crystal's structure and ground state.", "r²SCAN can give a metal moments that are too large, or that the real one lacks, and can choose the wrong order."], "caution": "The crystal's structure or ground state is in some doubt; see the notes after the results.", "values": {"filled_shells": {"Cr 3d": {"electrons_per_atom": 4.4, "centre_eV": -3.43, "lower_mark_eV": -6.8, "upper_mark_eV": -0.9}, "N 2p": {"electrons_per_atom": 4.2, "centre_eV": -5.27, "lower_mark_eV": -7.4, "upper_mark_eV": -2.4}}, "states_at_the_fermi_level_per_eV_per_atom": 0.12, "mean_states_per_eV_per_atom_in_ranges_from_the_fermi_level": {"−1.5 to 0 eV": 0.35, "−0.3 to 0 eV": 0.15, "0 to 0.3 eV": 0.22, "0 to 1.5 eV": 0.55}, "shares_at_the_fermi_level_percent": {"Cr 3d": 79, "N 2p": 15, "the rest": 6}, "states_at_the_fermi_level_per_eV_per_atom_of_its_element": {"Cr 3d": 0.19, "N 2p": 0.035}}, "structure": {"cell": {"a": 2.819, "c": 10.211}, "sites": [["Cr", "2a", 0, 0, 0], ["Cr", "2b", 0, 0, 0.25], ["N", "4f", "1/3", "2/3", 0.1231]], "relaxed_in": "r²SCAN", "starting_structure": "a guess, made by putting other elements into another crystal's structure, and relaxing or resizing it with learned potentials"}, "ground_state": {"method": "r²SCAN", "program": "our DFT code", "energy_above_hull_meV_per_atom": 223, "magnetic_order": "antiferromagnetic"}, "notes_on_the_results": {"notes": ["Within 1.5 eV of the Fermi level the density of states, per eV and atom and averaged over about 0.1 eV, is highest (0.78) at +1.30 eV. Within 1.5 eV of the Fermi level it is lowest (0.11) at −0.05 eV.", "The remaining notes are on the crystal's structure and ground state.", "The crystal lies 223 meV per atom above another structure of this formula, a measured one (COD 9016422) in space group Fm-3m.", "In its magnetic order, a distortion strains the crystal by up to 2.6% and shifts atoms by up to 0.04 Å, which is averaged out in the structure that is given.", "The ground state's bands, in r²SCAN, touch or overlap only slightly, and that functional can close a real gap."]}, "run_times": {"this_property": ["Our DFT code, r²SCAN single point with density of states (16 atoms, 384 k-points, 2,254-point k-mesh for the density of states, spin-polarised): 27 s on 16 vCPUs (AMD EPYC)."]}}